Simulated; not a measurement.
{"formula": "CoPt3", "space_group": "Pm-3m", "property": "surface energy and work function", "of": {"face": "(1 0 0)", "terminations": ["CoPt, with 2 Pt at 1.93 Å beneath it as cut", "2 Pt, with CoPt at 1.93 Å beneath it as cut"]}, "method": {"name": "r²SCAN on a slab", "program": "dft", "known_error": "In our r²SCAN tests on four faces of Fe and Ni, work functions were 0.25 to 1.0 eV too low, and Fe's mean surface energy matched measurement; other magnets' are untested."}, "notes": ["The slab was started in the crystal's magnetic order, and no other was tried at the face.", "The surface stress is rough: in our test on one face of a metal, it went from 0.8 to 1.9 N/m with the mesh and the thickness.", "The moments are sizes, for each element's outermost atoms, however deep those lie. Each is within a sphere whose radius is about 0.4 of its atom's shortest bond, so a change in that bond at the face changes the value by that alone.", "The cut breaks 26.7 Co–Pt (2.74 Å) and 26.7 Pt–Pt (2.74 Å) bonds per nm², for the two new faces together.", "The slab's two sides differ, so its energy and stress are their means, and any pair of numbers is in the order of the terminations.", "The slab is bare and stoichiometric. A learned potential (PET-OMat) chose its cut and starting positions, from which r²SCAN relaxed it, with its middle held. A reconstruction may have been missed, and no other thickness was tried.", "The values leave out spin–orbit coupling.", "The remaining notes are on the crystal's structure and ground state.", "r²SCAN can give a metal moments that are too large, or that the real one lacks, and can choose the wrong order."], "caution": "The crystal's structure or ground state is in some doubt; see the notes after the results.", "values": {"mean_surface_energy_J_per_m2": 2.17, "work_function_eV": [5.12, 5.36], "mean_tensile_surface_stress_averaged_over_directions_N_per_m": 2.7, "outer_atoms_move_out_from_slab_middle_A": [{"Co": -0.05, "Pt": -0.03}, {"Pt": -0.06}], "moment_within_spheres_of_topmost_atoms_μB": [{"Co": 2.27, "Pt": 0.31}, {"Co": 2.35, "Pt": 0.25}], "their_moment_within_spheres_in_the_crystal_μB": [{"Co": 2.3, "Pt": 0.31}, {"Co": 2.3, "Pt": 0.31}]}, "structure": {"cell": {"a": 3.871}, "sites": [["Co", "1a", 0, 0, 0], ["Pt", "3c", 0, 0.5, 0.5]], "relaxed_in": "r²SCAN", "starting_structure": "a measured one from the Crystallography Open Database", "slab": {"atoms": 12, "thickness_A": 11.6, "surface_cell": {"a": 3.87, "b": 3.87, "gamma": 90.0}}}, "ground_state": {"method": "r²SCAN", "program": "dft", "energy_above_hull_meV_per_atom": 0, "magnetic_order": "ferromagnetic"}, "notes_on_the_results": {"notes": ["The remaining notes are on the crystal's structure and ground state.", "Learned potentials relaxed some other structures of this formula and put them higher, and DFT didn't calculate them, so one may still be lower."]}, "run_times": {"this_property": ["The learned potential PET-OMat, screening and relaxations of candidate slabs, 3 runs (at most 96 atoms): from 24 s (1 face) to 88 s (8 faces) on 16 vCPUs (Intel Xeon), summing to 2.3 min.", "r²SCAN relaxation in a fixed cell, 4 runs (spin-polarised, cell with vacuum): from 1.7 min (20 atoms, 49 k-points, 4 steps) to 7.0 min (32 atoms, 35 k-points, 4 steps) on 16 vCPUs, summing to 17 min.", "r²SCAN single point, 4 runs (spin-polarised): from 1.9 min (8 atoms, 1,680 k-points) to 11 min (20 atoms, 100 k-points, cell with vacuum) on 16 vCPUs, summing to 23 min.", "r²SCAN single point, 3 runs (4 atoms, spin-polarised): from 46 s (3,332 k-points) to 2.0 min (3,360 k-points) on 4 vCPUs (AMD EPYC), summing to 4.5 min.", "r²SCAN single point (16 atoms, 140 k-points, spin-polarised, cell with vacuum): 8.9 min on 32 vCPUs (AMD EPYC).", "Together these used 16 vCPU-hours.", "These runs were for 4 cuts of its faces together."]}}